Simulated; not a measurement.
{"film": "hydrogenated amorphous silicon nitride (SiN:H) with 20% H", "gas": "Xe", "method": "Plane-wave PAW DFT in VASP 6.6.1, at Γ, in fixed periodic cells with one neutral molecule or atom of the gas. The learned potential PET-MAD-S 1.6, with D3, proposed the sites and paths, and chose the optimiser's steps. Any structure here was then relaxed on r²SCAN+rVV10's own forces, with a cutoff of 400 eV and VASP's standard PAW datasets for most non-metals. Those settings also gave the vibrations, and leave multiple bonds such as N₂'s about 1% too long. Energies are single points at those structures, with more accurate datasets and a cutoff of 600 eV, in r²SCAN+rVV10, rev-vdW-DF2, PBE0-D3(BJ) and r²SCAN. The last lacks long-range dispersion, and any of them may prefer another site or path than the first's. Spin is assumed to be absent. Energies have no zero-point or thermal term, unless they say so.", "cells": "The film is modelled by 5 periodic cells, with no surface, which were chosen from 12 for a low energy and a wide gap. Each was built from chosen groups, with no dangling bond, by Wooten, Winer and Weaire's bond switching on our own rough springs, at a chosen 2.5 g/cm³, so its chemistry is assumed, and a deposited film has more defects. The learned potential PET-MAD-S 1.6 then relaxed each, with or without a brief anneal, and kept whichever of 40 or more local disturbances lowered it, and r²SCAN+rVV10 relaxed it to zero stress. Relaxing them left one twofold N, in the fourth. This case tried 5 of them, with their atoms relaxed again in VASP.", "check_against_measurements": "This case has no verdict of its own. r²SCAN+rVV10's medians, with zero-point energy, were compared with measurements by marks that were set beforehand. For He, Ne, H₂, O₂, Ar and N₂ in plain, melt-quenched amorphous SiO₂ they're 0.07 eV from silica glass's heats of solution on average, and five bind too strongly. That passes the mark of 0.1 eV, but is 64% of their mean size, so it shows little more than that they're small. SiO₂ of ordinary density that was built by bond switching does the same.", "known_errors": "These are in r²SCAN+rVV10, with percentages of the values' mean size. A case's cells scatter by 0.12 eV (33%) on average, as a standard deviation, so a median of five is itself rough. In cells of 22 films, nearly all of light elements, eight k-points, relaxing at the final settings, or single points in a second code (our DFT code) each moved the value by at most 0.006 eV (under 2%) on average, as did eight copies of the cell with one molecule, in the learned potential. A harder search from another seed found a site more than 0.05 eV lower in 1 of 30 cells, by 0.38 eV (57% of that one).", "film_alone": {"atoms_in_a_cell": {"Si": 44, "N": 62, "H": 26}, "density_g_per_cm3": 2.52, "median_gap_at_Γ_eV": {"r²SCAN+rVV10": 4.0, "rev-vdW-DF2": 3.49, "PBE0-D3(BJ)": 5.73, "r²SCAN": 4.16}}, "definitions": "A cell's energy of solution is that of moving one molecule or atom from the vacuum to the lowest site found in that cell, and is negative where it binds. The gas has to stay whole, with no new covalent bond, though it may bind to a metal's ion, and H₂O, NH₃, HF and H₂ to any cation. The potential relaxed it from dozens of starts in each cell, and r²SCAN+rVV10 from the lowest few of those. A real film also has rare sites that cells so small lack, which could hold the first of a gas more tightly. The gas's vibrations are harmonic, with the film held. One whose force constant is negative or under 0.05 eV/Å² is listed as soft, and is raised to that wherever it's used. The film's strain energy is that of its atoms as they stand, with the gas taken away, minus the relaxed film's. Two of the film's atoms count as bonded up to 0.33 Å beyond their covalent radii's sum, but not a metal to a metal, Si or Ge, nor two cations that only share an edge. A bond is listed as broken or made only if their distance also changes by more than 0.5 Å.", "cells_with_a_value": 5, "median_energy_of_solution_eV": {"r²SCAN+rVV10": 0.78, "rev-vdW-DF2": 0.84, "PBE0-D3(BJ)": 0.57, "r²SCAN": 1.24}, "methods_with_dispersion_agree": {"on_the_sign": true, "spread_eV": 0.27, "as_a_percent_of_r²SCAN+rVV10's": 35}, "r²SCAN+rVV10's_median_with_the_gas's_zero-point_energy_eV": 0.79, "by_cell": {"cell 1": {"energy_above_the_free_gas_eV": {"r²SCAN+rVV10": 0.96, "rev-vdW-DF2": 1.02, "PBE0-D3(BJ)": 0.72, "r²SCAN": 1.42}, "r²SCAN+rVV10": {"zero-point_energy_above_the_free_gas's_eV": 0.02, "gas's_wavenumbers_per_cm": [50, 90, 120], "nearest_contacts_Å": "Xe···H 2.53, Xe···H 2.65, Xe···H 2.70, Xe···H 2.70, Xe···H 2.80, Xe···H 2.86", "gas's_Bader_charge": 0.04, "from_its_centre_to_the_untouched_film's_nearest_atom_Å": 2.17, "film's_largest_move_Å": "H 0.47", "film's_strain_energy_eV": 0.41, "film's_bonds_changed": "none", "film's_atoms_within_4_Å_of_that_centre": "H 2.47 0.52 -0.13; H -0.99 1.65 1.82; H -1.83 -1.68 -1.05; H -2.59 0.41 -0.62; H -0.11 -2.70 -0.74; H -0.09 2.44 -1.48; H 1.25 -1.78 1.96; H -1.49 -1.67 1.99; N 0.81 -2.74 -1.17; N -1.82 2.08 1.44; N -1.03 2.79 -1.36; Si 3.38 -0.60 -0.18; N 0.75 -1.93 2.84; N 2.81 -2.00 0.74; N -3.16 0.95 -1.27; H 2.93 0.16 2.00; Si -1.46 3.30 0.23; N -0.33 0.47 3.71; Si -2.28 2.05 -2.24; H 0.20 1.33 3.57; N -3.61 -0.45 1.35; Si 2.12 -3.24 -0.21; H 3.00 2.11 -1.27; Si -3.27 1.23 1.88"}}, "cell 2": {"energy_above_the_free_gas_eV": {"r²SCAN+rVV10": 0.78, "rev-vdW-DF2": 0.84, "PBE0-D3(BJ)": 0.57, "r²SCAN": 1.24}, "r²SCAN+rVV10": {"zero-point_energy_above_the_free_gas's_eV": 0.02, "gas's_wavenumbers_per_cm": [60, 80, 120], "nearest_contacts_Å": "Xe···H 2.42, Xe···H 2.56, Xe···H 2.69, Xe···H 2.97, Xe···H 3.05, Xe···N 3.10", "gas's_Bader_charge": 0.04, "from_its_centre_to_the_untouched_film's_nearest_atom_Å": 0.73, "film's_largest_move_Å": "H 3.97", "film's_strain_energy_eV": 0.32, "film's_bonds_changed": "none", "film's_atoms_within_4_Å_of_that_centre": "H -2.03 -0.66 -1.15; H -1.64 -0.92 1.74; H -1.18 2.39 0.39; H 0.77 -1.19 -2.61; H 1.88 -1.23 2.06; N -2.75 0.01 -1.42; N 2.54 -1.40 1.31; N 2.63 1.78 0.31; Si 3.16 0.05 0.45; H 2.56 -1.20 -1.47; H -0.53 0.02 3.20; N -0.81 2.94 1.17; H -1.03 2.77 -1.48; N -2.05 -1.78 2.08; N -0.38 -3.21 -1.21; N 3.21 -0.48 -1.18; N 1.47 2.29 -2.37; Si 2.13 2.97 -0.88; H -1.39 -3.23 -1.40; Si -0.28 2.63 -2.72; Si 0.04 -3.78 0.38; N 0.22 -3.22 2.03; N -1.01 1.21 -3.49; N 1.21 -1.93 -3.17; H 2.96 2.31 1.13"}}, "cell 3": {"energy_above_the_free_gas_eV": {"r²SCAN+rVV10": 1.34, "rev-vdW-DF2": 1.44, "PBE0-D3(BJ)": 1.03, "r²SCAN": 1.79}, "r²SCAN+rVV10": {"zero-point_energy_above_the_free_gas's_eV": 0.02, "gas's_wavenumbers_per_cm": [70, 110, 110], "nearest_contacts_Å": "Xe···H 2.40, Xe···H 2.63, Xe···H 2.64, Xe···H 2.67, Xe···H 2.74, Xe···H 2.90", "gas's_Bader_charge": 0.04, "from_its_centre_to_the_untouched_film's_nearest_atom_Å": 2.13, "film's_largest_move_Å": "H 0.46", "film's_strain_energy_eV": 0.49, "film's_bonds_changed": "none", "film's_atoms_within_4_Å_of_that_centre": "H 1.10 -1.87 -1.02; H -0.03 1.06 2.41; H -1.73 0.15 1.99; H 0.76 1.30 -2.20; H -1.45 2.32 0.00; H -2.56 0.11 -1.36; H 2.76 0.11 1.14; N 1.07 2.18 -1.80; N -1.65 2.60 -0.97; N 2.60 0.99 1.64; Si -2.53 -1.05 1.88; N -1.89 -2.52 1.14; N -2.93 -0.80 -1.62; N 0.52 1.43 3.18; H -0.68 -1.77 -2.98; N -0.05 -2.01 2.90; Si 1.67 -3.15 -0.68; H 0.93 -1.79 3.11; Si -0.43 -3.28 1.78; Si -0.25 3.34 -1.71; Si 2.09 0.80 3.25; H 0.66 3.50 1.75"}}, "cell 4": {"energy_above_the_free_gas_eV": {"r²SCAN+rVV10": -0.49, "rev-vdW-DF2": -0.48, "PBE0-D3(BJ)": -0.59, "r²SCAN": -0.1}, "r²SCAN+rVV10": {"zero-point_energy_above_the_free_gas's_eV": 0.01, "gas's_wavenumbers_per_cm": [20, 30, 50], "nearest_contacts_Å": "Xe···H 2.88, Xe···H 2.88, Xe···H 3.09, Xe···H 3.19, Xe···H 3.27, Xe···H 3.42", "gas's_Bader_charge": 0.03, "from_its_centre_to_the_untouched_film's_nearest_atom_Å": 2.87, "film's_largest_move_Å": "H 0.05", "film's_strain_energy_eV": 0.0, "film's_bonds_changed": "none", "film's_atoms_within_4_Å_of_that_centre": "H 0.89 2.47 -1.18; H 0.60 2.66 0.91; H -0.48 -2.84 1.13; H 2.14 -0.42 -2.32; H 3.27 0.04 0.17; H -0.64 2.37 2.38; H -2.62 -2.21 -0.26; H -2.44 -0.56 -2.65; N -2.94 -2.04 0.69; N 0.95 -3.10 -1.82; H -2.77 0.71 2.52; N 1.13 3.50 1.15; H -1.18 -2.04 -3.08; N 2.78 1.62 2.18; N 1.24 3.37 -1.51"}}, "cell 5": {"energy_above_the_free_gas_eV": {"r²SCAN+rVV10": -0.5, "rev-vdW-DF2": -0.48, "PBE0-D3(BJ)": -0.58, "r²SCAN": -0.11}, "r²SCAN+rVV10": {"zero-point_energy_above_the_free_gas's_eV": 0.01, "gas's_wavenumbers_per_cm": [20, 30, 50], "nearest_contacts_Å": "Xe···H 3.12, Xe···H 3.41, Xe···H 3.44, Xe···H 3.48, Xe···H 3.48, Xe···N 3.63", "gas's_Bader_charge": 0.01, "from_its_centre_to_the_untouched_film's_nearest_atom_Å": 3.12, "film's_largest_move_Å": "H 0.71", "film's_strain_energy_eV": -0.01, "film's_bonds_changed": "none", "film's_atoms_within_4_Å_of_that_centre": "H 0.63 2.93 -0.84; H -1.42 -3.00 -0.80; H 0.52 -3.19 1.19; H 1.58 2.68 1.57; H -3.00 0.66 -1.64; N -3.02 -0.50 1.96; H 1.57 1.72 -2.84; N 2.43 1.48 -2.34; N 2.11 -1.26 -2.81; H -1.31 0.87 -3.49; N 1.46 3.50 -0.67; N -0.99 0.67 3.71"}}}, "notes_on_the_results": {"doubts": ["At cell 2's lowest site, the film has settled 0.09 eV below its first form, even with the gas taken out, so that energy counts from the settled film."]}, "run_times": ["r²SCAN+rVV10 relaxation and vibrations of the free gas, in VASP (1 atoms): 48 s on 16 vCPUs (AMD EPYC).", "single points in r²SCAN+rVV10, then rev-vdW-DF2, then r²SCAN, then PBE0-D3(BJ), in VASP, 17 runs (1 to 133 atoms): 169 to 2,034 s each on 16 vCPUs (AMD EPYC, Intel Xeon).", "r²SCAN+rVV10 relaxation of the film alone, in VASP, 11 runs (132 atoms): 137 to 972 s each on 16 vCPUs (AMD EPYC, Intel Xeon).", "the search for sites and paths with the learned potential PET-MAD-S 1.6, 5 runs (133 atoms): 1,050 to 4,816 s each on 16 vCPUs (AMD EPYC, Intel Xeon).", "r²SCAN+rVV10 relaxation of the gas at a site, in VASP, 10 runs (133 atoms): 172 to 1,316 s each on 16 vCPUs (AMD EPYC, Intel Xeon).", "r²SCAN+rVV10 search for the saddle at a top, in VASP, 11 runs (133 atoms): 336 to 686 s each on 16 vCPUs (AMD EPYC, Intel Xeon).", "r²SCAN+rVV10 relaxations from both sides of the highest top, in VASP, 5 runs (133 atoms): 1,075 to 2,474 s each on 16 vCPUs (AMD EPYC, Intel Xeon).", "single points in r²SCAN+rVV10, in VASP, 10 runs (132 atoms): 207 to 387 s each on 16 vCPUs (AMD EPYC, Intel Xeon).", "r²SCAN+rVV10 vibrations of the gas in the held film, in VASP, 10 runs (133 atoms): 322 to 489 s each on 16 vCPUs (AMD EPYC, Intel Xeon)."]}